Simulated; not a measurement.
{"formula": "K2AgAuS2", "space_group": "C2/m", "property": "band gap", "method": {"name": "HSE06, without phonons or spin–orbit coupling, but for the values that name the coupling", "program": "dft", "known_error": "In our tests on 80 compounds of Cu or Ag, HSE06 missed the measured gap by 0.35 eV on average, and was usually too narrow."}, "notes": ["HSE06's band edges were sought on its k-mesh, at points where the ground state's bands lie at or near their edges, and where its own levels pointed to a narrower gap. So a place that symmetry doesn't fix is usually taken from those bands, and is only rough.", "The change that spin–orbit coupling makes to the gap is from HSE06 made self-consistent with it.", "Coordinates of k are in the reciprocal axes of the conventional cell."], "structure": {"cell": {"a": 7.999, "b": 6.268, "c": 6.177, "beta": 91.76}, "sites": [["K", "4i", 0.3701, 0, 0.2583], ["Ag", "2a", 0, 0, 0], ["Au", "2c", 0, 0, 0.5], ["S", "4i", 0.2216, 0, 0.7529]], "relaxed_in": "r²SCAN+rVV10", "starting_structure": "a calculated one from the Open Quantum Materials Database"}, "values": {"band_gap_eV": 3.06, "gap_type": "indirect", "valence_top_at": "zone-boundary point k = (1, 0, 0)", "conduction_bottom_at": "near k = (0.12, 0, −0.03)", "least_direct_gap_eV": 3.46, "least_direct_gap_at": "near k = (0.15, 0, −0.02)", "band_gap_with_spin_orbit_eV": 2.97, "least_direct_gap_with_spin_orbit_eV": 3.38}, "ground_state": {"method": "r²SCAN+rVV10", "program": "dft", "energy_above_hull_meV_per_atom": 3, "band_gap_eV": 2.43, "band_gap_with_spin_orbit_eV": 2.34, "magnetic_order": "none"}, "run_times": {"this_property": ["HSE06 single point with band energies, 2 runs (6 atoms): 4 s (30 k-points, bands at 3 k-points) and 14 s (75 k-points, bands at 6 k-points) on 16 vCPUs.", "HSE06+SOC single point with band energies (6 atoms, 30 k-points, bands at 3 k-points): 31 s on 16 vCPUs (AMD EPYC).", "Together these used 13 vCPU-minutes."]}}